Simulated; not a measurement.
{"formula": "Ba2YMn3O7", "space_group": "Pmmm", "property": "magnetic moments under pressure", "method": {"name": "r²SCAN+U (U = 1.7 eV on Mn), from cells of slightly less and more volume with the shape and atoms relaxed, at 0 K", "program": "dft", "known_error": "In our tests of r²SCAN on three strongly magnetic metals, the net moment's fall with pressure was within 12% of the measured one in two of them, but three times too small in YFe₂, and in 29 crystals whose d ln m/d ln V was 1 or more, another meta-GGA found no magnetic order in half, and typically differed by a factor of two in the rest."}, "notes": ["The remaining notes are on the crystal's structure and ground state.", "r²SCAN+U can choose the wrong magnetic order, or give one to a crystal that really has none."], "caution": "The crystal's structure or ground state is in some doubt; see the notes after the results.", "structure": {"cell": {"a": 3.914, "b": 3.987, "c": 11.584}, "sites": [["Ba", "2q", 0, 0, 0.3217], ["Y", "1a", 0, 0, 0], ["Mn", "1h", 0.5, 0.5, 0.5], ["Mn", "2t", 0.5, 0.5, 0.1526], ["O", "1d", 0.5, 0, 0.5], ["O", "2r", 0, 0.5, 0.1209], ["O", "2s", 0.5, 0, 0.1215], ["O", "2t", 0.5, 0.5, 0.3329]], "relaxed_in": "r²SCAN+U (U = 1.7 eV on Mn)", "starting_structure": "a calculated one from the Materials Project"}, "values": {"log_moment_slope_with_log_volume": 0.3, "hydrostatic_bulk_modulus_GPa": 123}, "ground_state": {"method": "r²SCAN+U", "program": "dft", "energy_above_hull_meV_per_atom": 32, "magnetic_order": "antiferromagnetic", "kind_of_order_is_decided_in_this_method": false}, "notes_on_the_results": {"notes": ["With 2% less and more volume (steps of 0.02 in ln V), and the shape and atoms relaxed, in the same magnetic order, the pressure changes by +2.58 and −2.35 GPa, which is a bulk modulus of 123 GPa. Each 1% of volume changes a by 0.30%, b by 0.27% and c by 0.43%.", "The integral of the spin density's size, which is 1.03 μB per atom, changes by −0.61% when squeezed and by +0.59% when stretched, so d ln m/d ln V is 0.30.", "The remaining notes are on the crystal's structure and ground state.", "The magnetic order is undecided, since the lowest states are too close to rank with confidence.", "The crystal comes out as a metal with its U, which suits insulators: a U favours moments, and an order of charges or orbitals that would open a gap can be missed."]}, "run_times": {"this_property": ["r²SCAN+U relaxation in a fixed cell, 8 runs (26 atoms, 280 k-points, spin-polarised): from 60 s to 3.2 min (both of those: 3 steps) on 16 vCPUs, summing to 15 min."]}}